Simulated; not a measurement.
{"formula": "Zn5In", "space_group": "C2/m", "property": "plasma frequency and Fermi velocity", "method": {"name": "r²SCAN", "program": "The DFT code and BoltzTraP2 26.3.1", "known_error": "In our tests on 28 metals, its plasma frequencies missed the measured ones by 13% in the median and were mostly too high, most of all in the magnets Fe and FeSn, at 1.7 and 2.6 times the measured."}, "notes": ["BoltzTraP2 interpolated the bands from 4032 irreducible k-points. The sums over the Fermi surface are at 300 K, without spin–orbit coupling. The plasma frequency is Drude's, unscreened. All electrons are taken to have one mean free path λ, which isn't calculated. Correlations that make electrons heavier are left out."], "caution": "The crystal's structure or ground state is in some doubt; see the notes after the results.", "values": {"plasma_frequency_eV": 8.14, "rms_fermi_velocity_1e5_m_per_s": 12.8, "resistivity_times_mean_free_path_1e-16_ohm_m2": 10.1, "lowest_plasma_frequency_eV": 7.21, "highest_plasma_frequency_eV": 9.17, "resistivity_times_mean_free_path_along_best_axis_1e-16_ohm_m2": 7.93, "resistivity_times_mean_free_path_along_worst_axis_1e-16_ohm_m2": 12.5}, "structure": {"cell": {"a": 12.162, "b": 2.72, "c": 6.225, "beta": 89.01}, "sites": [["Zn", "2a", 0, 0, 0], ["Zn", "4i", 0.3053, 0, 0.647], ["Zn", "4i", 0.3287, 0, 0.1053], ["In", "2c", 0, 0, 0.5]], "relaxed_in": "r²SCAN", "starting_structure": "a calculated one from the Alexandria database"}, "ground_state": {"method": "r²SCAN", "program": "dft", "energy_above_hull_meV_per_atom": 86, "magnetic_order": "none"}, "notes_on_the_results": {"notes": ["The plasma frequency is 9.17 eV along b, 7.93 at 23° from [101] and 7.21 at 13° from [10−1], with a root mean square of 8.14. On their own k-mesh, these sums have 0.26 states per eV and atom at the Fermi level.", "The resistivity times λ is 7.93 × 10⁻¹⁶ Ω m² along b, 10.9 at 18° from [101] and 12.5 at 18° from [10−1], with a harmonic mean of 10.1.", "The remaining notes are on the crystal's structure and ground state.", "The crystal's relaxation moved far from the starting structure."]}, "run_times": {"this_property": ["r²SCAN single point with band energies, 11 runs (6 atoms, 540 k-points): from 7 s (bands at 320 k-points) to 13 s (bands at 1,008 k-points) on 16 vCPUs (AMD EPYC), summing to 1.8 min.", "BoltzTraP2, band interpolation and Boltzmann transport, 3 runs (6 atoms, 5 bands): from 14 s (575 irreducible k-points) to 26 s (1,416 irreducible k-points) on 4 vCPUs (Intel Xeon), summing to 55 s.", "BoltzTraP2, band interpolation and Boltzmann transport (6 atoms, 5 bands, 4,032 irreducible k-points): 38 s on 32 vCPUs (AMD EPYC).", "Together these used 53 vCPU-minutes."]}}